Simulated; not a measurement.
{"material": "amorphous Zn₀.₈La₀.₂O₁.₁ on monolayer MoSe₂", "family": "amorphous insulators on monolayer channels", "design": {"channel": "MoSe2", "host": "Zn", "guest": "La", "share": 0.2, "nitrogen": 0}, "what": "one cell of amorphous Zn₀.₈La₀.₂O₁.₁", "formula": "La12Zn48O66", "method": "Quenched from the melt with the learned potential PET-MAD, which also gave the vibrations, and relaxed with its cell in r²SCAN (our DFT code). The gap with vibrations is from one snapshot, so its difference from the gap at rest is noisy. A gap is at Γ. It passes over one filled level for every 20 anions, and up to as many empty ones that are spread over fewer than ten atoms. The optical permittivity is from r²SCAN in VASP.", "check_against_measurements": {"summary": "This method failed its check, against 20 barriers for holes by photoemission on MoS₂ and WS₂ of one or more layers. A change of insulator was 1.31 eV off (root mean square), where 0.5 was allowed and predicting no change gives 1.28. The values were 1.0 eV off, and the worst, one each of TiO₂ and ZnO, 2.5 eV. Three changes of channel on silica were 0.95 eV off, against 0.57. Six conduction edges by internal photoemission were from 0.4 eV too low to 1.4 eV too high. These figures are from before hydrogen was tethered to the anions in the melt. The channel's gap, which the barrier for electrons subtracts, is unchecked, as are the density, the permittivity and the bonds.", "properties": {}}, "caveats": ["By our own rule, a cell is partly crystallised if its cations' strongest Bragg peak is over half a perfect crystal's. Glassy ones have 0.15 to 0.4 of it, and some lie between.", "The hybrid's gaps of these glasses can miss those of real films by about 2 eV either way. Silica's is 9.9 eV against a measured 8.9 (Afanas'ev and Stesmans, 2000)."], "quench_ps": 15.3, "partly_crystallised": false, "density_g_cm3": 5.615, "optical_permittivity_zz": 4.054, "gap_ev": {"r2scan": 1.939, "hse06": 3.074, "dielectric_dependent_pbe0": 3.77, "dielectric_dependent_pbe0_with_vibrations": 3.688}, "cations": {"La": {"anions_around": 6.833, "median_bond_angstrom": 2.518}, "Zn": {"anions_around": 3.938, "median_bond_angstrom": 1.987}}, "largest_force_left_ev_angstrom": 0.051, "structure_from_learned_potential": {"lattice_angstrom": [[12.027, 0.0, 0.0], [0.0, 12.027, 0.0], [0.0, 0.0, 12.027]], "sites_fractional": [["Zn", 0.4101, 0.9121, 0.4844], ["O", 0.1268, 0.5211, 0.2556], ["O", 0.2297, 0.6853, 0.1518], ["O", 0.4631, 0.2849, 0.4936], ["O", 0.4221, 0.5272, 0.537], ["Zn", 0.5383, 0.3781, 0.8621], ["Zn", 0.5453, 0.0448, 0.6555], ["Zn", 0.148, 0.2711, 0.6768], ["O", 0.9452, 0.2332, 0.9187], ["La", 0.8639, 0.1997, 0.5028], ["Zn", 0.4196, 0.2758, 0.657], ["O", 0.602, 0.4653, 0.3833], ["O", 0.1108, 0.9449, 0.4273], ["Zn", 0.4458, 0.4155, 0.3964], ["O", 0.9581, 0.7634, 0.5215], ["La", 0.2525, 0.2415, 0.1726], ["Zn", 0.9955, 0.4716, 0.3354], ["O", 0.5054, 0.7718, 0.4915], ["Zn", 0.2975, 0.3977, 0.8845], ["La", 0.7125, 0.348, 0.2464], ["La", 0.7322, 0.9681, 0.8926], ["La", 0.0374, 0.0167, 0.7934], ["O", 0.2864, 0.3064, 0.7581], ["Zn", 0.745, 0.4781, 0.0128], ["Zn", 0.0079, 0.1302, 0.0282], ["O", 0.4408, 0.8549, 0.0984], ["O", 0.6693, 0.4638, 0.8759], ["Zn", 0.3503, 0.5259, 0.6792], ["Zn", 0.1419, 0.5941, 0.5409], ["O", 0.2153, 0.705, 0.4503], ["La", 0.7596, 0.0322, 0.2545], ["O", 0.395, 0.1179, 0.1198], ["Zn", 0.3781, 0.6672, 0.4546], ["O", 0.8239, 0.357, 0.0775], ["O", 0.9874, 0.7353, 0.0798], ["O", 0.6862, 0.1325, 0.6092], ["O", 0.6813, 0.1754, 0.1221], ["Zn", 0.7645, 0.9761, 0.616], ["Zn", 0.3881, 0.7184, 0.1563], ["Zn", 0.9291, 0.8868, 0.0773], ["Zn", 0.8948, 0.6291, 0.4673], ["O", 0.3754, 0.8887, 0.3263], ["Zn", 0.9391, 0.8975, 0.4387], ["Zn", 0.9346, 0.2794, 0.7685], ["Zn", 0.5412, 0.8296, 0.3414], ["O", 0.4794, 0.0552, 0.4958], ["O", 0.9188, 0.6218, 0.3098], ["O", 0.0077, 0.1455, 0.3723], ["O", 0.233, 0.1722, 0.5673], ["O", 0.7833, 0.6357, 0.9846], ["O", 0.0227, 0.5065, 0.4953], ["O", 0.6257, 0.8208, 0.9539], ["Zn", 0.7955, 0.6276, 0.7216], ["Zn", 0.6095, 0.8512, 0.1193], ["O", 0.4282, 0.1258, 0.7164], ["O", 0.0708, 0.3182, 0.1392], ["O", 0.0139, 0.1731, 0.6661], ["O", 0.888, 0.3529, 0.3407], ["Zn", 0.1434, 0.7259, 0.021], ["O", 0.7234, 0.1612, 0.8614], ["Zn", 0.1775, 0.9704, 0.0473], ["O", 0.7685, 0.8975, 0.1031], ["Zn", 0.5413, 0.1553, 0.0526], ["Zn", 0.6946, 0.2442, 0.7306], ["Zn", 0.4716, 0.8826, 0.9387], ["O", 0.5625, 0.3398, 0.7052], ["Zn", 0.9715, 0.3624, 0.0108], ["Zn", 0.7771, 0.2256, 0.9941], ["O", 0.1413, 0.9307, 0.1952], ["La", 0.3494, 0.1328, 0.8978], ["O", 0.1603, 0.8626, 0.94], ["O", 0.4182, 0.7524, 0.8606], ["O", 0.0478, 0.4024, 0.7275], ["O", 0.9264, 0.1167, 0.1665], ["O", 0.5173, 0.0363, 0.9321], ["O", 0.925, 0.8785, 0.2735], ["O", 0.9391, 0.992, 0.9604], ["Zn", 0.5665, 0.5808, 0.2639], ["O", 0.8071, 0.5524, 0.5761], ["Zn", 0.0192, 0.0171, 0.263], ["Zn", 0.3459, 0.6162, 0.937], ["Zn", 0.9733, 0.2525, 0.2473], ["Zn", 0.1287, 0.4812, 0.096], ["O", 0.2644, 0.4091, 0.0354], ["O", 0.8606, 0.9226, 0.7352], ["O", 0.4704, 0.303, 0.9871], ["La", 0.6222, 0.4783, 0.5791], ["Zn", 0.2941, 0.0479, 0.6547], ["O", 0.4121, 0.6276, 0.2983], ["La", 0.2471, 0.798, 0.778], ["O", 0.413, 0.503, 0.8252], ["O", 0.2326, 0.0196, 0.7994], ["La", 0.0898, 0.7369, 0.2796], ["O", 0.8226, 0.3296, 0.6564], ["O", 0.5846, 0.9618, 0.2554], ["O", 0.1948, 0.6325, 0.8982], ["La", 0.7991, 0.6898, 0.1732], ["Zn", 0.5852, 0.7787, 0.6287], ["O", 0.2577, 0.1296, 0.3374], ["Zn", 0.9364, 0.6406, 0.944], ["O", 0.9395, 0.6542, 0.7778], ["O", 0.3081, 0.8952, 0.602], ["Zn", 0.2397, 0.9671, 0.3176], ["O", 0.0262, 0.5059, 0.9699], ["Zn", 0.9473, 0.7916, 0.6822], ["Zn", 0.5916, 0.1696, 0.4718], ["Zn", 0.432, 0.9862, 0.1991], ["Zn", 0.3615, 0.1647, 0.4523], ["Zn", 0.1324, 0.1118, 0.4609], ["Zn", 0.9335, 0.451, 0.6193], ["O", 0.8259, 0.0022, 0.4716], ["Zn", 0.4253, 0.43, 0.0887], ["O", 0.3748, 0.3961, 0.2493], ["O", 0.629, 0.9151, 0.6905], ["Zn", 0.2841, 0.5389, 0.2557], ["La", 0.5892, 0.6419, 0.9036], ["O", 0.6389, 0.6488, 0.7019], ["O", 0.4492, 0.5875, 0.0557], ["O", 0.1728, 0.1259, 0.0196], ["Zn", 0.0985, 0.5369, 0.8054], ["O", 0.7098, 0.1971, 0.3737], ["O", 0.0904, 0.863, 0.6822], ["O", 0.6745, 0.5206, 0.1593], ["O", 0.2089, 0.5988, 0.682], ["O", 0.6245, 0.7348, 0.2457], ["Zn", 0.1642, 0.8403, 0.5374]]}, "structure_after_r2scan": {"lattice_angstrom": [[12.173, 0.147, -0.093], [0.147, 12.094, 0.184], [-0.093, 0.184, 11.779]], "sites_fractional": [["Zn", 0.4131, 0.9154, 0.4864], ["O", 0.125, 0.5218, 0.2553], ["O", 0.2289, 0.6878, 0.1557], ["O", 0.4596, 0.2808, 0.4894], ["O", 0.4235, 0.5268, 0.5371], ["Zn", 0.5426, 0.3806, 0.8595], ["Zn", 0.5474, 0.046, 0.6587], ["Zn", 0.1506, 0.2725, 0.6766], ["O", 0.9435, 0.2336, 0.9204], ["La", 0.8647, 0.1985, 0.5032], ["Zn", 0.4218, 0.2753, 0.6559], ["O", 0.6026, 0.466, 0.3826], ["O", 0.1079, 0.9498, 0.4275], ["Zn", 0.4479, 0.4188, 0.3974], ["O", 0.9666, 0.757, 0.5152], ["La", 0.2528, 0.242, 0.175], ["Zn", 0.9929, 0.4714, 0.3321], ["O", 0.5044, 0.7713, 0.4954], ["Zn", 0.3038, 0.3974, 0.8832], ["La", 0.7121, 0.3519, 0.2453], ["La", 0.735, 0.9635, 0.8932], ["La", 0.0372, 0.0088, 0.7928], ["O", 0.2905, 0.306, 0.7574], ["Zn", 0.7542, 0.4767, 0.0047], ["Zn", 0.0111, 0.1266, 0.0295], ["O", 0.4335, 0.8606, 0.0963], ["O", 0.6722, 0.4644, 0.8672], ["Zn", 0.3479, 0.5276, 0.6773], ["Zn", 0.1359, 0.5965, 0.5386], ["O", 0.2151, 0.7057, 0.4484], ["La", 0.7571, 0.0345, 0.2556], ["O", 0.3995, 0.1265, 0.1196], ["Zn", 0.3782, 0.6695, 0.4541], ["O", 0.8285, 0.3553, 0.0786], ["O", 0.9847, 0.7343, 0.0797], ["O", 0.6871, 0.1295, 0.6115], ["O", 0.6805, 0.181, 0.1244], ["Zn", 0.7633, 0.9736, 0.6149], ["Zn", 0.3829, 0.7272, 0.16], ["Zn", 0.9306, 0.8923, 0.09], ["Zn", 0.8921, 0.6281, 0.467], ["O", 0.3769, 0.8914, 0.3257], ["Zn", 0.9422, 0.8977, 0.4405], ["Zn", 0.9396, 0.2765, 0.7658], ["Zn", 0.5427, 0.8272, 0.3434], ["O", 0.4841, 0.0546, 0.4935], ["O", 0.9113, 0.6209, 0.3051], ["O", 0.0064, 0.1487, 0.3748], ["O", 0.2337, 0.1762, 0.5661], ["O", 0.7873, 0.6329, 0.9707], ["O", 0.0206, 0.5073, 0.4941], ["O", 0.6239, 0.8164, 0.9598], ["Zn", 0.7938, 0.6236, 0.7355], ["Zn", 0.6047, 0.8582, 0.1208], ["O", 0.4268, 0.1226, 0.7151], ["O", 0.072, 0.3174, 0.1409], ["O", 0.0188, 0.1717, 0.6657], ["O", 0.8864, 0.3547, 0.3406], ["Zn", 0.1388, 0.7248, 0.0213], ["O", 0.7242, 0.1559, 0.868], ["Zn", 0.1779, 0.9654, 0.0452], ["O", 0.7669, 0.9, 0.1006], ["Zn", 0.5446, 0.158, 0.0505], ["Zn", 0.6974, 0.2409, 0.7314], ["Zn", 0.4736, 0.8829, 0.9343], ["O", 0.5637, 0.3366, 0.7025], ["Zn", 0.9733, 0.3617, 0.0068], ["Zn", 0.7843, 0.2217, 0.9987], ["O", 0.1357, 0.9276, 0.1956], ["La", 0.3486, 0.1321, 0.8994], ["O", 0.1509, 0.8622, 0.9366], ["O", 0.4186, 0.7532, 0.8607], ["O", 0.0495, 0.3995, 0.728], ["O", 0.9228, 0.1194, 0.1664], ["O", 0.518, 0.0357, 0.9347], ["O", 0.9259, 0.8825, 0.2701], ["O", 0.9411, 0.9927, 0.963], ["Zn", 0.5643, 0.5822, 0.2569], ["O", 0.8065, 0.5566, 0.5826], ["Zn", 0.02, 0.02, 0.2683], ["Zn", 0.3427, 0.6144, 0.9401], ["Zn", 0.9694, 0.2541, 0.245], ["Zn", 0.1283, 0.4766, 0.0967], ["O", 0.2637, 0.4085, 0.035], ["O", 0.8638, 0.9166, 0.7351], ["O", 0.4693, 0.3074, 0.983], ["La", 0.624, 0.4844, 0.585], ["Zn", 0.2944, 0.048, 0.6557], ["O", 0.4119, 0.6281, 0.2982], ["La", 0.2483, 0.7992, 0.7799], ["O", 0.4135, 0.5057, 0.8266], ["O", 0.2343, 0.0164, 0.8025], ["La", 0.0821, 0.7317, 0.2798], ["O", 0.8226, 0.3272, 0.6541], ["O", 0.5845, 0.9605, 0.2541], ["O", 0.194, 0.634, 0.9004], ["La", 0.7935, 0.6916, 0.1631], ["Zn", 0.5842, 0.7806, 0.6357], ["O", 0.256, 0.1234, 0.3382], ["Zn", 0.9415, 0.643, 0.9445], ["O", 0.9424, 0.6508, 0.7757], ["O", 0.3068, 0.8977, 0.6002], ["Zn", 0.2365, 0.962, 0.3175], ["O", 0.0278, 0.504, 0.967], ["Zn", 0.9516, 0.787, 0.6791], ["Zn", 0.5909, 0.1726, 0.4715], ["Zn", 0.4305, 0.9902, 0.1984], ["Zn", 0.361, 0.1626, 0.4521], ["Zn", 0.1333, 0.1136, 0.4631], ["Zn", 0.9317, 0.4514, 0.6205], ["O", 0.8276, 0.001, 0.4692], ["Zn", 0.4226, 0.4277, 0.0899], ["O", 0.3712, 0.3988, 0.2508], ["O", 0.6319, 0.9143, 0.6938], ["Zn", 0.2834, 0.5428, 0.2506], ["La", 0.5848, 0.638, 0.9127], ["O", 0.6385, 0.6492, 0.7095], ["O", 0.4456, 0.5863, 0.0615], ["O", 0.1744, 0.1224, 0.0233], ["Zn", 0.0984, 0.5364, 0.8052], ["O", 0.7094, 0.1993, 0.3738], ["O", 0.0909, 0.8611, 0.6784], ["O", 0.6716, 0.5262, 0.1465], ["O", 0.2058, 0.5967, 0.682], ["O", 0.6238, 0.7337, 0.2453], ["Zn", 0.1672, 0.839, 0.5345]]}, "run_times": ["r²SCAN and HSE06 on the channel in our DFT code, 2 runs (3 to 12 atoms): 10 to 58 s each on 16 vCPUs (AMD EPYC).", "melt, quench and vibrations of the glass with PET-MAD, 6 runs (126 atoms): 1,980 to 3,028 s each on 4 vCPUs (AMD EPYC).", "r²SCAN relaxation of the glass in our DFT code, 6 runs (126 atoms): 146 to 790 s each on 16 vCPUs (AMD EPYC).", "levels of the glass in our DFT code, once with HSE06 and twice with dielectric-dependent PBE0, 6 runs (126 atoms): 514 to 876 s each on 16 vCPUs (AMD EPYC).", "melt and quench of the film with PET-MAD, 16 runs (159 atoms): 1,170 to 3,720 s each on 4 vCPUs (AMD EPYC, Intel Xeon).", "relaxation of the sheet on the film with PET-MAD and D3, 16 runs (195 atoms): 300 to 738 s each on 4 vCPUs (AMD EPYC, Intel Xeon).", "r²SCAN+rVV10 relaxation of the stack in our DFT code, 16 runs (195 atoms): 84 to 333 s each on 16 vCPUs (AMD EPYC, Intel Xeon)."]}